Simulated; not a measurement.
{"formula": "CoTa2Se5", "space_group": "Cmcm", "property": "electric field gradients and quadrupole couplings", "method": {"name": "r²SCAN+rVV10", "program": "dft", "known_error": "In our tests on 74 crystals, none a known magnet or with a U, 83 quadrupole couplings lay typically 10% from the measured ones, but small ones can be far off, and in four salts with nearly degenerate d orbitals Fe's Mössbauer splittings were mostly 1.6 to 3 times too large."}, "notes": ["The gradients are for atoms at rest. Vzz is the tensor's principal value of largest size. A coupling is the size of eQVzz/h, for the isotope's tabulated quadrupole moment Q (Stone, IAEA, INDC(NDS)-0833, 2021). A site's number counts its element's sites in the structure's order.", "Spin–orbit coupling is left out, which can move the gradients at and beside Ta. In our tests it moved some heavy elements' by next to nothing, and Bi's in Bi₂Se₃ by over half.", "The gradients are those of the magnetic state, whose order, uneven filling of the orbitals or slight distortion can give a site a gradient or an asymmetry that the structure's symmetry forbids. Where it makes a site's atoms differ, the largest is given. An NQR line leaves out the hyperfine field of that order, which would split it.", "The remaining notes are on the crystal's structure and ground state.", "Without a U, r²SCAN+rVV10 can turn an insulating sulfide or selenide with moments into a metal, as r²SCAN did GaV₄S₈ in our tests, though most such metals had no gap in HSE06 either.", "r²SCAN+rVV10 can give a metal moments that are too large, or that the real one lacks, and can choose the wrong order."], "caution": "Some of these results are doubtful; see the notes after them.", "values": {"sites": {"Co": {"Vzz_1e21_V_per_m2": -5.48, "asymmetry": 0.52, "Vzz_axis": "along c", "isotope": "59Co", "quadrupole_coupling_size_MHz": 55.6, "highest_NQR_line_MHz": 11.6}, "Ta": {"Vzz_1e21_V_per_m2": -7.75, "asymmetry": 0.58, "isotope": "181Ta", "quadrupole_coupling_size_MHz": 594, "highest_NQR_line_MHz": 123}, "Se1": {"Vzz_1e21_V_per_m2": 8.24, "asymmetry": 0.59}, "Se2": {"Vzz_1e21_V_per_m2": 11.7, "asymmetry": 0.55}, "Se3": {"Vzz_1e21_V_per_m2": -6.12, "asymmetry": 0.7}}}, "structure": {"cell": {"a": 3.446, "b": 13.044, "c": 15.673}, "sites": [["Co", "4c", 0, 0.2004, 0.25], ["Ta", "8f", 0, 0.2791, 0.6117], ["Se", "4c", 0, 0.8271, 0.25], ["Se", "8f", 0, 0.0804, 0.1386], ["Se", "8f", 0, 0.3517, 0.0483]], "relaxed_in": "r²SCAN+rVV10", "starting_structure": "a guess, made by putting other elements into another crystal's structure, and relaxing or resizing it with learned potentials"}, "ground_state": {"method": "r²SCAN+rVV10", "program": "dft", "energy_above_hull_meV_per_atom": 0, "magnetic_order": "ferromagnetic", "kind_of_order_is_decided_in_this_method": false}, "notes_on_the_results": {"notes": ["By Löwdin's projections, Co's d orbitals hold 7.82 electrons, and dxy + dx²−y² − (dxz + dyz)/2 − dz² is −0.11, with z along the axis of Vzz. These counts move charge from anions to cations, so they compare only between sites with like neighbours, and to about 0.03 electron. A positive imbalance makes Vzz more positive, but uneven p orbitals, which aren't counted, often outweigh it.", "At Ta, Se1, Se2 and Se3, a coarser mesh of k-points may change the gradient by up to a quarter, or by 0.04 × 10²¹ V/m² where it is small.", "The remaining notes are on the crystal's structure and ground state.", "The magnetic order is undecided, since the lowest states are too close to rank with confidence."]}, "run_times": {"this_property": ["r²SCAN+rVV10 single point with electric field gradients, 2 runs (16 atoms, spin-polarised): 87 s (324 k-points) and 1.8 min (576 k-points) on 16 vCPUs (AMD EPYC).", "r²SCAN+rVV10 single point (16 atoms, 324 k-points, spin-polarised): 72 s on 16 vCPUs (AMD EPYC).", "Together these used 71 vCPU-minutes."]}}